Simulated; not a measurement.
{"formula": "Sr2PN3", "space_group": "Cmce", "property": "Seebeck coefficient against doping and temperature", "of": {"carriers": "electrons"}, "method": {"name": "Boltzmann equation at a constant relaxation time, on r²SCAN's bands with spin–orbit coupling", "program": "The DFT code and BoltzTraP2 26.3.1", "known_error": "In our only tests with gaps over 1 eV in r²SCAN, on three oxides and TiCoSb, whose gaps reach 2.2 eV, it fell short of all 14 measured coefficients, typically by a third. Our checks add no k-points between the lines that a note describes, so a value can occasionally be off by several times what they show, above all where many bands cross near an edge, as in a supercell."}, "notes": ["Each mass is that of one parabolic band with as many electrons and the same conductivity or Seebeck coefficient.", "The values without an axis are for grains of all orientations side by side.", "While one sign of carrier conducts, the coefficient depends on how the relaxation time changes with energy, and not on its length. The second set of values has scattering in proportion to the density of states, which in doped crystals missed measurements by more, nearly always falling short, and sometimes had the wrong sign.", "Doping only moves the Fermi level in the static crystal's bands, which is crude at 10²¹ per cm³. Phonon drag and polarons are left out, and whether the crystal can be so doped or so heated isn't calculated.", "The remaining notes are on the crystal's structure and ground state.", "The gap in r²SCAN is typically 20 to 30% too narrow, by our tests."], "structure": {"cell": {"a": 5.357, "b": 10.848, "c": 11.929}, "sites": [["Sr", "8f", 0, 0.0568, 0.1425], ["Sr", "8f", 0, 0.1395, 0.5755], ["P", "8f", 0, 0.2424, 0.3317], ["N", "8e", 0.25, 0.2801, 0.25], ["N", "8f", 0, 0.0947, 0.3591], ["N", "8f", 0, 0.165, 0.9387]], "relaxed_in": "r²SCAN", "starting_structure": "a calculated one from the Alexandria database"}, "values": {"net_doping_per_cm3": [1e+18, 1e+19, 1e+20, 1e+21], "seebeck_coefficient_microvolt_per_K": {"300 K": [-437, -247, -114, -40], "600 K": [-569, -374, -201, -75], "900 K": [-645, -448, -260, -107]}, "seebeck_coefficient_with_scattering_by_density_of_states_microvolt_per_K": {"300 K": [-374, -184, -33, -21], "600 K": [-469, -274, -101, -36], "900 K": [-538, -342, -159, -54]}, "seebeck_coefficient_by_axis_microvolt_per_K": {"a": {"300 K": [-440, -251, -127, -49], "600 K": [-591, -396, -225, -92], "900 K": [-674, -476, -288, -127]}, "b": {"300 K": [-435, -245, -102, -24], "600 K": [-549, -354, -176, -54], "900 K": [-616, -419, -231, -87]}, "c": {"300 K": [null, null, -120, -45], "600 K": [-579, -384, -213, -78], "900 K": [-655, -458, -270, -105]}}, "conductivity_over_relaxation_time_1e18_per_ohm_m_s": {"300 K": [0.05, 0.5, 4.8, 36], "600 K": [0.046, 0.46, 4.4, 34], "900 K": [0.041, 0.41, 4.0, 33]}, "conductivity_over_relaxation_time_by_axis_1e18_per_ohm_m_s": {"a": {"300 K": [0.03, 0.3, 3.0, 31], "600 K": [0.03, 0.3, 3.1, 31], "900 K": [0.031, 0.31, 3.1, 30]}, "b": {"300 K": [0.069, 0.68, 6.5, 31], "600 K": [0.059, 0.59, 5.3, 29], "900 K": [0.047, 0.47, 4.3, 27]}, "c": {"300 K": [null, null, 5.0, 46], "600 K": [0.05, 0.49, 4.9, 43], "900 K": [0.047, 0.47, 4.6, 40]}}, "fermi_level_above_the_conduction_band_bottom_eV": {"300 K": [-0.06, 0.0, 0.11, 0.32], "600 K": [-0.19, -0.07, 0.07, 0.31], "900 K": [-0.36, -0.18, 0.02, 0.29]}, "conductivity_mass_in_electron_masses": {"300 K": [0.56, 0.57, 0.58, 0.79], "600 K": [0.61, 0.61, 0.64, 0.82], "900 K": [0.68, 0.68, 0.7, 0.86]}, "seebeck_mass_in_electron_masses": {"300 K": [0.64, 0.66, 0.91, 1.3], "600 K": [0.9, 0.91, 1.0, 1.3], "900 K": [1.1, 1.1, 1.1, 1.3]}, "highest_power_factor_over_relaxation_time_1e10_W_per_m_K2_s": {"300 K": 7.8, "600 K": 23, "900 K": 40}, "doping_at_that_power_factor_per_cm3": {"300 K": 4e+20, "600 K": 4e+20, "900 K": 6e+20}, "seebeck_coefficient_at_that_power_factor_microvolt_per_K": {"300 K": -72, "600 K": -120, "900 K": -141}, "with_a_coefficient_of_at_least_100_microvolt_per_K": {"highest_power_factor_over_relaxation_time_1e10_W_per_m_K2_s": {"300 K": 7.0}, "doping_at_that_power_factor_per_cm3": {"300 K": 1e+20}, "seebeck_coefficient_at_that_power_factor_microvolt_per_K": {"300 K": -100}}, "gap_of_these_bands_eV": 2.65}, "ground_state": {"method": "r²SCAN", "program": "dft", "energy_above_hull_meV_per_atom": 0, "magnetic_order": "none"}, "notes_on_the_results": {"notes": ["The bands have a gap of 2.65 eV, against a gap of 2.65 eV without spin–orbit coupling.", "Within 0.3 eV of their bottom, the conduction bands have minima at the zone-boundary point k = (0, 1, 0) (one valley), at a point near k = (0, 0.6, 0) (2 valleys, 0.12 eV higher) and at a point near k = (0, 0.76, 0) (2 valleys, 0.20 eV higher). Here k is in the reciprocal axes of the conventional cell. Valleys with a barrier of under 15 meV between them count as one. Where two bands cross, the interpolation can make the crossing look like a valley.", "The sums count the calculated bands' states within 1.2 eV of the band edges, with BoltzTraP2's limit on the Fermi function's argument (fd._FD_XMAX) set to 60. For the second set, our script finds the mean squared velocity at each energy in bins of 0.005 meV, on up to eight randomly shifted k-meshes.", "BoltzTraP2 interpolated the bands from 411 k-points that symmetry leaves distinct, and misses further points near the edges by about 2 meV. The crystal's lattice planes lie up to 11.9 Å apart, so each k-point near a band edge was put on a line of 12 across the zone, at right angles to those planes. As a check, the sums were repeated with lines of half as many, and with a Fourier series that is smoother from one line to the next, each time with other random shifts. That changes the given tables of Seebeck coefficients and conductivities by 4% or less, with a coefficient's size taken as at least 86 μV/K and at most 500. Any that it changes by over 5%, or doesn't give, is null, as is an axis's coefficient wherever its conductivity is. So is any mass or power factor that rests on one, or itself changes by over 10%, or whose best doping isn't settled.", "The highest power factor is sought among the dopings of 10¹⁷ to 10²¹ per cm³ that give the coefficient the carriers' own sign, and leave the Fermi level within 0.5 eV of the gap. At 300 K its coefficient is under 100 μV/K in size, so the carriers' own conduction of heat would leave a poor thermoelectric."]}, "run_times": {"this_property": ["r²SCAN+SOC single point with band energies, 3 runs (24 atoms, 30 k-points): from 29 s (bands at 34 k-points) to 58 s (bands at 99 k-points) on 16 vCPUs (AMD EPYC), summing to 2.0 min.", "r²SCAN+SOC single point with band energies, 2 runs (24 atoms, 30 k-points): 3.3 min (bands at 135 k-points) and 6.5 min (bands at 136 k-points) on 16 vCPUs (Intel Xeon).", "BoltzTraP2, band interpolation and Boltzmann transport, 3 runs (24 atoms, 15 bands): from 21 s to 24 s (both of those: 411 irreducible k-points) on 4 vCPUs (Intel Xeon), summing to 68 s.", "BoltzTraP2, band interpolation and search for valleys (24 atoms, 15 bands, 146 irreducible k-points): 2 s on 4 vCPUs (Intel Xeon).", "Together these used 3.2 vCPU-hours."]}}